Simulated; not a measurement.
{"material": "amorphous Be₂Pr₂O₅ on GaN", "family": "amorphous insulators on GaN and silicon carbide", "design": {"channel": "GaN", "host": "Pr", "guest": "Be", "share": 0.5, "nitrogen": 0}, "what": "one cell of amorphous Be₂Pr₂O₅", "formula": "Be24Pr24O60", "method": "Quenched from the melt with the learned potential PET-MAD, which also gave the vibrations, and relaxed with its cell in r²SCAN (our DFT code). The gap with vibrations is from one snapshot, so its difference from the gap at rest is noisy. A gap is at Γ. It passes over one filled level for every 20 anions, and up to as many empty ones that are spread over fewer than ten atoms. The optical permittivity is from r²SCAN in VASP.", "check_against_measurements": {"summary": "Barriers for holes were compared with 18 photoemission values from three groups, mostly of simple oxides on GaN. A change of insulator within one group's values was 0.63 eV off, against 1.03 eV for predicting no change, but among the metal oxides alone it was hardly better than predicting no change. Barriers for electrons failed the same check (1.6 eV off, no better than no change), and oxynitrides, the interface's own dipole and the other properties are unchecked.", "properties": {"barrier for holes": {"bar": "missed, with an error in a change of 0.63 eV, where 0.5 was allowed and predicting no change gives 1.03", "least_change_taken_as_resolved": "0.65 eV"}}, "failed": {"barrier for electrons": "an error in a change of 1.63 eV, against a bar of 0.50 and 1.60 for predicting no change"}}, "known_limit": "Against 12 measured cases on GaN and SiC, ten of this method's conduction edges were within about 0.8 eV, as often high as low. MgO's was about 3 eV too low, and that of an oxide of Al and Ti 1.5 eV too high. So a change in the barrier for electrons between insulators was no better than predicting none. Where our DFT code holds a lanthanide's 4f shell in the core, it uses pslibrary's PAW files with an added f projector. That projector was set by agreement with VASP, so a repeat in VASP isn't wholly independent.", "caveats": ["The learned potential treated Pr as La. DFT has Pr with its 4f shell in the core, so the edges leave out any 4f levels.", "By our own rule, a cell is partly crystallised if its cations' strongest Bragg peak is over half a perfect crystal's. Glassy ones have 0.15 to 0.4 of it, and some lie between.", "The hybrid's gaps of these glasses can miss those of real films by about 2 eV either way. Silica's is 9.9 eV against a measured 8.9 (Afanas'ev and Stesmans, 2000), and MgO's barriers on GaN are 2.3 eV for holes and 0.1 for electrons, against a measured 1.2 and 2.8 (Supardan and colleagues, 2019)."], "quench_ps": 14.4, "partly_crystallised": false, "density_g_cm3": 5.429, "optical_permittivity_zz": 3.746, "gap_ev": {"r2scan": 4.356, "hse06": 5.367, "dielectric_dependent_pbe0": 6.268, "dielectric_dependent_pbe0_with_vibrations": 5.987}, "cations": {"Be": {"anions_around": 3.333, "median_bond_angstrom": 1.566}, "Pr": {"anions_around": 7.042, "median_bond_angstrom": 2.478}}, "largest_force_left_ev_angstrom": 0.042, "structure_from_learned_potential": {"lattice_angstrom": [[11.23, 0.0, 0.0], [0.0, 11.23, 0.0], [0.0, 0.0, 11.23]], "sites_fractional": [["O", 0.2709, 0.0351, 0.5366], ["Be", 0.3874, 0.456, 0.2886], ["O", 0.2646, 0.425, 0.3457], ["O", 0.1607, 0.177, 0.7499], ["Be", 0.6649, 0.961, 0.1821], ["Be", 0.624, 0.1777, 0.8355], ["O", 0.2909, 0.1836, 0.3673], ["Pr", 0.0668, 0.7723, 0.9272], ["Be", 0.0241, 0.2145, 0.2297], ["O", 0.6391, 0.8368, 0.1276], ["O", 0.273, 0.2542, 0.1429], ["Pr", 0.9134, 0.4487, 0.3639], ["Be", 0.7365, 0.7682, 0.8532], ["Pr", 0.9722, 0.4681, 0.8821], ["O", 0.5117, 0.9709, 0.613], ["O", 0.5238, 0.6556, 0.4967], ["Be", 0.306, 0.1801, 0.5098], ["Be", 0.9638, 0.9488, 0.2139], ["O", 0.9113, 0.0707, 0.5244], ["O", 0.9983, 0.5902, 0.2403], ["O", 0.0545, 0.8164, 0.4598], ["O", 0.6718, 0.885, 0.8281], ["O", 0.9747, 0.2873, 0.1268], ["O", 0.8389, 0.7655, 0.943], ["O", 0.052, 0.1072, 0.9674], ["Be", 0.0072, 0.2379, 0.9925], ["Pr", 0.7801, 0.0951, 0.3582], ["Pr", 0.4897, 0.7526, 0.7045], ["O", 0.0156, 0.6579, 0.7598], ["O", 0.534, 0.4072, 0.679], ["O", 0.4318, 0.2034, 0.5738], ["O", 0.2637, 0.8244, 0.0198], ["O", 0.7394, 0.5332, 0.4813], ["Be", 0.7737, 0.2971, 0.83], ["Pr", 0.4507, 0.2135, 0.0103], ["Pr", 0.1974, 0.0189, 0.0982], ["Pr", 0.1572, 0.7118, 0.6137], ["O", 0.1218, 0.3209, 0.9473], ["O", 0.1275, 0.5822, 0.9858], ["O", 0.0237, 0.546, 0.5231], ["Pr", 0.4126, 0.9756, 0.3696], ["O", 0.2392, 0.8366, 0.7834], ["Be", 0.3197, 0.8444, 0.8955], ["Pr", 0.6933, 0.337, 0.5708], ["O", 0.3252, 0.6124, 0.6743], ["O", 0.6579, 0.2988, 0.9161], ["O", 0.4457, 0.6574, 0.8802], ["O", 0.5002, 0.4257, 0.3681], ["Pr", 0.1655, 0.4226, 0.1447], ["Be", 0.5307, 0.1043, 0.5741], ["O", 0.9041, 0.99, 0.7732], ["Pr", 0.7468, 0.972, 0.6407], ["Be", 0.4478, 0.2917, 0.7061], ["Be", 0.4927, 0.4686, 0.0984], ["O", 0.0086, 0.8779, 0.107], ["O", 0.0831, 0.395, 0.707], ["Be", 0.0188, 0.4247, 0.5912], ["Pr", 0.6169, 0.5004, 0.873], ["O", 0.0137, 0.0791, 0.236], ["Be", 0.595, 0.365, 0.2905], ["O", 0.8888, 0.2603, 0.9082], ["O", 0.7255, 0.3177, 0.322], ["Pr", 0.7896, 0.6685, 0.1337], ["Pr", 0.3743, 0.4642, 0.5379], ["O", 0.0721, 0.2915, 0.3308], ["O", 0.465, 0.7809, 0.3008], ["O", 0.5579, 0.3513, 0.1583], ["Pr", 0.0983, 0.0355, 0.4321], ["Be", 0.9156, 0.837, 0.4392], ["O", 0.9141, 0.3418, 0.5483], ["O", 0.3808, 0.5292, 0.1722], ["Be", 0.6101, 0.8065, 0.2862], ["O", 0.4376, 0.4208, 0.9707], ["O", 0.6505, 0.1308, 0.5147], ["O", 0.7502, 0.0656, 0.1504], ["Be", 0.1941, 0.3032, 0.682], ["Be", 0.5716, 0.9557, 0.8904], ["Pr", 0.4577, 0.727, 0.0844], ["Be", 0.3336, 0.1854, 0.2404], ["Be", 0.163, 0.1856, 0.8958], ["Be", 0.4263, 0.7006, 0.4075], ["O", 0.8265, 0.8083, 0.5388], ["O", 0.8206, 0.4898, 0.0299], ["O", 0.621, 0.0734, 0.9354], ["Pr", 0.3333, 0.0488, 0.738], ["Be", 0.2005, 0.305, 0.3944], ["O", 0.4905, 0.1909, 0.7925], ["O", 0.6285, 0.9489, 0.3175], ["Pr", 0.2926, 0.5098, 0.8563], ["O", 0.7359, 0.189, 0.7404], ["O", 0.2068, 0.2825, 0.5376], ["O", 0.8954, 0.9012, 0.32], ["O", 0.4079, 0.0792, 0.1916], ["Be", 0.6454, 0.6229, 0.4279], ["Pr", 0.8435, 0.6281, 0.6326], ["O", 0.6881, 0.6728, 0.766], ["O", 0.5946, 0.5769, 0.0733], ["O", 0.3198, 0.3519, 0.7256], ["Pr", 0.9626, 0.1816, 0.701], ["O", 0.2189, 0.9228, 0.2928], ["O", 0.6846, 0.6923, 0.316], ["Pr", 0.7608, 0.3011, 0.096], ["Pr", 0.1449, 0.7291, 0.2915], ["Pr", 0.8385, 0.9979, 0.9598], ["O", 0.2921, 0.6806, 0.4331], ["O", 0.444, 0.9047, 0.8802], ["O", 0.283, 0.115, 0.9335], ["O", 0.7938, 0.425, 0.7603]]}, "structure_after_r2scan": {"lattice_angstrom": [[10.97, -0.193, 0.163], [-0.193, 11.051, 0.213], [0.163, 0.213, 11.51]], "sites_fractional": [["O", 0.2469, 0.9496, 0.5541], ["Be", 0.376, 0.4662, 0.2866], ["O", 0.2442, 0.4605, 0.3414], ["O", 0.1692, 0.1794, 0.7453], ["Be", 0.6641, 0.971, 0.1809], ["Be", 0.6255, 0.18, 0.8345], ["O", 0.2744, 0.1435, 0.376], ["Pr", 0.0658, 0.7696, 0.9326], ["Be", 0.0608, 0.2163, 0.221], ["O", 0.6435, 0.8431, 0.1294], ["O", 0.2091, 0.2279, 0.1695], ["Pr", 0.898, 0.4398, 0.3613], ["Be", 0.7504, 0.7727, 0.8475], ["Pr", 0.9846, 0.4667, 0.8672], ["O", 0.5195, 0.9597, 0.6156], ["O", 0.5355, 0.6561, 0.4976], ["Be", 0.312, 0.2064, 0.4856], ["Be", 0.9568, 0.9513, 0.2161], ["O", 0.9138, 0.0719, 0.5245], ["O", 0.9959, 0.5768, 0.2248], ["O", 0.0163, 0.7905, 0.4874], ["O", 0.6723, 0.883, 0.8273], ["O", 0.9804, 0.2871, 0.1237], ["O", 0.841, 0.772, 0.9447], ["O", 0.052, 0.106, 0.9667], ["Be", 0.0147, 0.2398, 0.9926], ["Pr", 0.7825, 0.0994, 0.3564], ["Pr", 0.518, 0.7521, 0.7061], ["O", 0.023, 0.664, 0.7596], ["O", 0.5396, 0.4326, 0.6895], ["O", 0.4213, 0.1672, 0.5501], ["O", 0.2686, 0.8233, 0.0245], ["O", 0.7471, 0.5336, 0.4854], ["Be", 0.7818, 0.2982, 0.8317], ["Pr", 0.4573, 0.201, 0.0124], ["Pr", 0.1873, 0.0084, 0.1006], ["Pr", 0.1806, 0.7574, 0.6301], ["O", 0.1345, 0.3246, 0.9394], ["O", 0.1356, 0.579, 0.977], ["O", 0.0352, 0.5388, 0.4993], ["Pr", 0.3943, 0.9586, 0.3714], ["O", 0.2213, 0.8566, 0.8036], ["Be", 0.3159, 0.8574, 0.9011], ["Pr", 0.695, 0.3391, 0.5872], ["O", 0.3347, 0.6319, 0.6873], ["O", 0.6619, 0.2965, 0.9165], ["O", 0.4678, 0.6549, 0.8879], ["O", 0.4832, 0.4208, 0.3618], ["Pr", 0.1512, 0.436, 0.1379], ["Be", 0.5329, 0.0903, 0.56], ["O", 0.9112, 0.9886, 0.773], ["Pr", 0.7495, 0.9791, 0.6439], ["Be", 0.4547, 0.3246, 0.7359], ["Be", 0.4929, 0.4589, 0.0955], ["O", 0.9819, 0.8855, 0.1027], ["O", 0.0818, 0.392, 0.6919], ["Be", 0.0189, 0.4224, 0.5781], ["Pr", 0.6368, 0.5081, 0.8833], ["O", 0.0203, 0.0778, 0.24], ["Be", 0.5827, 0.3591, 0.2865], ["O", 0.8952, 0.2596, 0.9081], ["O", 0.7203, 0.3184, 0.3122], ["Pr", 0.7951, 0.6698, 0.1283], ["Pr", 0.3772, 0.4887, 0.5442], ["O", 0.0601, 0.3038, 0.3332], ["O", 0.4692, 0.7713, 0.2961], ["O", 0.5498, 0.3387, 0.1582], ["Pr", 0.0901, 0.0094, 0.4303], ["Be", 0.8863, 0.8321, 0.4437], ["O", 0.9094, 0.3368, 0.547], ["O", 0.375, 0.5208, 0.1604], ["Be", 0.6149, 0.8077, 0.2802], ["O", 0.4436, 0.4105, 0.9693], ["O", 0.6594, 0.136, 0.5176], ["O", 0.7525, 0.0796, 0.1463], ["Be", 0.1991, 0.3097, 0.6792], ["Be", 0.5709, 0.9535, 0.8839], ["Pr", 0.4589, 0.7231, 0.0865], ["Be", 0.3017, 0.1692, 0.2468], ["Be", 0.1693, 0.1825, 0.8931], ["Be", 0.4401, 0.7019, 0.4119], ["O", 0.7838, 0.8099, 0.5359], ["O", 0.8262, 0.4964, 0.012], ["O", 0.6145, 0.0714, 0.9332], ["Pr", 0.3356, 0.0495, 0.7284], ["Be", 0.1711, 0.3496, 0.4012], ["O", 0.4946, 0.2018, 0.7831], ["O", 0.6223, 0.9564, 0.3128], ["Pr", 0.3052, 0.5145, 0.8611], ["O", 0.743, 0.19, 0.7439], ["O", 0.2212, 0.3047, 0.5243], ["O", 0.8943, 0.9056, 0.3299], ["O", 0.3866, 0.0783, 0.1892], ["Be", 0.6621, 0.6328, 0.4322], ["Pr", 0.8669, 0.6393, 0.6203], ["O", 0.7139, 0.6753, 0.7616], ["O", 0.6012, 0.5713, 0.0806], ["O", 0.3229, 0.3648, 0.7197], ["Pr", 0.9668, 0.1815, 0.6965], ["O", 0.2034, 0.8886, 0.2957], ["O", 0.6982, 0.6976, 0.3142], ["Pr", 0.7662, 0.3019, 0.0929], ["Pr", 0.1308, 0.6868, 0.3438], ["Pr", 0.8443, 0.9988, 0.9622], ["O", 0.3061, 0.6856, 0.4554], ["O", 0.4422, 0.9067, 0.863], ["O", 0.2871, 0.1128, 0.9329], ["O", 0.8044, 0.4262, 0.7564]]}, "run_times": ["r²SCAN and HSE06 on the channel's crystal in our DFT code (4 atoms): 11 s on 16 vCPUs (Intel Xeon).", "melt, quench and vibrations of the glass with PET-MAD, 6 runs (108 atoms): 1,600 to 2,698 s each on 4 vCPUs (AMD EPYC).", "r²SCAN relaxation of the glass in our DFT code, 6 runs (108 atoms): 219 to 462 s each on 16 vCPUs (Intel Xeon).", "levels of the glass in our DFT code, once with HSE06 and twice with dielectric-dependent PBE0, 6 runs (108 atoms): 269 to 442 s each on 16 vCPUs (Intel Xeon).", "melt and quench of the insulator on the channel with PET-MAD, 10 runs (294 atoms): 1,311 to 3,150 s each on 16 vCPUs (AMD EPYC).", "r²SCAN relaxation of the stack in our DFT code, 10 runs (384 atoms): 523 to 1,218 s each on 16 vCPUs (Intel Xeon)."]}